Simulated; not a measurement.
{"formula": "Pd2MnGe", "space_group": "Fm-3m", "property": "plasma frequency and Fermi velocity", "method": {"name": "r²SCAN", "program": "The DFT code and BoltzTraP2 26.3.1", "known_error": "In our tests on 28 metals, its plasma frequencies missed the measured ones by 13% in the median and were mostly too high, most of all in the magnets Fe and FeSn, at 1.7 and 2.6 times the measured."}, "notes": ["BoltzTraP2 interpolated the bands from 120 irreducible k-points. The sums over the Fermi surface are at 300 K, without spin–orbit coupling. The plasma frequency is Drude's, unscreened. All electrons are taken to have one mean free path λ, which isn't calculated. Correlations that make electrons heavier are left out.", "These are the figures of the magnetic order that is given, and can change much with that order.", "The remaining notes are on the crystal's structure and ground state.", "r²SCAN can give a metal moments that are too large, or that the real one lacks, and can choose the wrong order."], "values": {"plasma_frequency_eV": 6.44, "rms_fermi_velocity_1e5_m_per_s": 7.55, "resistivity_times_mean_free_path_1e-16_ohm_m2": 9.19, "spin_polarisation_of_current_percent": 28}, "structure": {"cell": {"a": 6.187}, "sites": [["Pd", "8c", 0.25, 0.25, 0.25], ["Mn", "4a", 0, 0, 0], ["Ge", "4b", 0.5, 0.5, 0.5]], "relaxed_in": "r²SCAN", "starting_structure": "a calculated one from the Materials Project"}, "ground_state": {"method": "r²SCAN", "program": "dft", "energy_above_hull_meV_per_atom": 63, "magnetic_order": "ferromagnetic"}, "notes_on_the_results": {"notes": ["The mean plasma frequency is 5.15 eV for the majority spin and 3.86 eV for the minority spin, which add in squares. In these sums the two spins have 0.20 and 0.22 states per eV and atom, with root-mean-square velocities of 8.77 and 6.24 × 10⁵ m/s. With one relaxation time, the current's spin polarisation is 28%, in favour of the majority spin."]}, "run_times": {"this_property": ["r²SCAN single point with band energies, 2 runs (4 atoms, 16×16×16 k-mesh, spin-polarised): 17 s (bands at 56 k-points) and 20 s (bands at 120 k-points) on 4 vCPUs (AMD EPYC).", "r²SCAN single point with band energies (4 atoms, 16×16×16 k-mesh, bands at 320 k-points, spin-polarised): 10 s on 16 vCPUs (AMD EPYC).", "BoltzTraP2, band interpolation and Boltzmann transport, 2 runs (4 atoms, 6 bands): 14 s (120 irreducible k-points) and 15 s (56 irreducible k-points) on 4 vCPUs (AMD EPYC).", "Together these used 7.1 vCPU-minutes."]}}